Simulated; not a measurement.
{"formula": "Ca5Al2P6", "space_group": "Pbam", "property": "point defect", "of": {"defect": "Se on P's site", "site": ["P", "4h", 0.1594, 0.1008, 0.5]}, "method": {"name": "DD-RSH-CAM supercell at one k-point, with the atoms held where r²SCAN left them after a search in PBEsol, and corrected for its size", "program": "VASP 6.6.1, with our DFT code for the band gap and the permittivities, and pydefect 0.10.1 for the correction", "known_error": "Seventeen donors' levels were 0.19 eV from measured ones on average, but the six deeper than 0.1 eV were 0.4 off and the worst 1.7."}, "notes": ["Charges from +1 to −1 were calculated, in a supercell of 78 atoms whose images lie 11.1 Å apart. There, at one mean-value k-point, away from Γ, VASP relaxed twelve defect structures with PBEsol, and then, with r²SCAN, the best at each charge that the defect held. A relaxation stops, often at its first step in the second functional, once it is predicted to gain under 4 meV more in the first or 8 meV in the second, and that gain is counted. One that runs out of steps may have up to 50 meV left. The size correction (after Kumagai and Oba) uses a static permittivity of 14.8 to 16.6 by axis. Of three sites it is on the one that is lowest at a charge of +1, by 0.31 and 0.95 eV in PBEsol. Its other charges were started only there, and on another site its levels may differ.", "VASP then ran DD-RSH-CAM on four of the defect's structures and on the perfect cell, with the atoms held. Those are the states that were stable in r²SCAN or might become so, and the hybrid hasn't tested any other charge. The valence-band top is the perfect cell's highest level, moved by r²SCAN's step from its k-point to the true top, and the gap of 1.3 eV is DD-RSH-CAM's by our DFT code. DD-RSH-CAM's share of exact exchange falls from 100% at short range to 12% at long range, which is the inverse of the crystal's electronic permittivity, and is half way between at 0.4 Å.", "Only the nearest neighbours are listed, so longer bonds may be left out."], "caution": "Some of these results are doubtful; see the notes after them.", "values": {"host_band_gap_eV": 1.29, "stable_charges": [1, -1], "further_charges_may_be_stable": true, "transition_levels": [{"charges": "+1/-1", "above_valence_band_eV": 0.93, "below_conduction_band_eV": 0.36}]}, "structure": {"cell": {"a": 11.111, "b": 12.765, "c": 4.026}, "sites": [["Ca", "2a", 0, 0, 0], ["Ca", "4g", 0.0891, 0.2536, 0], ["Ca", "4g", 0.1782, 0.5101, 0], ["Al", "4h", 0.1707, 0.7115, 0.5], ["P", "4g", 0.1592, 0.8134, 0], ["P", "4h", 0.0139, 0.4121, 0.5], ["P", "4h", 0.1594, 0.1008, 0.5]], "relaxed_in": "r²SCAN", "starting_structure": "a calculated one from the Alexandria database"}, "ground_state": {"method": "r²SCAN", "program": "our DFT code", "energy_above_hull_meV_per_atom": 12, "magnetic_order": "none"}, "notes_on_the_results": {"notes": ["As the Fermi level rises through the gap, the defect's charge goes from +1 to −1. (+1/−1) lies 0.93 eV above the valence-band top and 0.36 eV below the conduction-band bottom. It takes more than one electron at once, but there the charge 0 lies 0.05 eV higher, so near that a negative U isn't shown.", "Counting from the valence-band top, the study from r²SCAN's energies, in HSE06's gap of 1.2 eV, has (+1/0) at 0.79 eV; (0/−1) at 0.89 eV. That puts (+1/0) 0.40 eV and (0/−1) 0.30 eV below HSE06's conduction-band bottom. That study's energy at a charge of 0 isn't plain r²SCAN's, whose self-interaction tends to spread a carrier. The trapped electron's energy is taken from its orbital, as calculated in the same structure without that carrier. Not all of that study's levels are settled.", "At a charge of +1, it has 1 Al at 2.51 Å and 4 Ca at 3.00 Å, where P had 1 Al at 2.36 Å and 4 Ca at 2.91 to 2.94 Å. At a charge of −1, it has 1 Al at 2.73 Å and 6 Ca at 2.95 to 3.04 Å, where P had 1 Al at 2.36 Å and 6 Ca at 2.91 to 2.97 Å.", "With self-interaction taken out, the study in r²SCAN traps an electron 0.40 eV from the conduction-band bottom, at a charge of 0. Methods can differ by half an eV or more on such a carrier, even on one structure.", "The remaining notes are on the crystal's structure and ground state.", "At its size, the gap in r²SCAN is typically 20 to 40% too narrow, by our tests, and can be under half the real one."]}, "run_times": {"this_property": ["Our DFT code, r²SCAN DFPT permittivity and Born charges with their ground state (26 atoms, 48 k-points, 144-point k-mesh for the density and further k-points of its own for the field's response): 3.6 min on 16 vCPUs (AMD EPYC).", "Our DFT code, RPA@r²SCAN dielectric matrix at one q-point with its ground state (26 atoms, 2 k-points, 2,382 empty bands, 100 eV screening cutoff): 2.9 min on 16 vCPUs (AMD EPYC).", "Our DFT code, DD-RSH-CAM single point (26 atoms, 32 k-points): 4.1 min on 32 vCPUs (Intel Xeon).", "Our DFT code, DD-RSH-CAM's screened stand-in single point with band energies (26 atoms, 32 k-points, bands at 2 k-points): 2.7 min on 32 vCPUs (AMD EPYC).", "Our DFT code, r²SCAN single point (26 atoms, 20 k-points): 8 s on 4 vCPUs (AMD EPYC).", "Our DFT code, HSE06 single point with band energies (26 atoms, 32 k-points, bands at 2 k-points): 3.2 min on 32 vCPUs (AMD EPYC).", "Our DFT code, r²SCAN single point with band energies (26 atoms, 63 k-points, bands at 4 k-points): 7 s on 16 vCPUs (AMD EPYC).", "Our DFT code, r²SCAN DFPT Γ-point phonons, permittivity and Born charges with their ground state (26 atoms, 48 k-points, 144-point k-mesh for the density and further k-points of its own for the field's response): 5.3 min on 16 vCPUs (AMD EPYC).", "pydefect, finite-size charge corrections, 20 runs: 2 to 3 s each on 4 vCPUs, summing to 52 s.", "Its runs, timed or not, include those on the perfect crystal, and the semilocal search for the defect's structures."]}}